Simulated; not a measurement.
{"formula": "La2MnNi3As4", "space_group": "P-4m2", "property": "magnetic ground state among collinear orders", "method": {"name": "r²SCAN", "program": "dft", "known_error": "On metals of V to Ni other than oxides and halides in our tests, it told rightly whether a magnet has a net moment or is an antiferromagnet in 82 of 96, made strong magnets' net moments 14% too large on average, and gave moments to 13 of 22 that have no magnetic order. Its competing phases and elements may have used any of our builds. Put on one zero, their energies agreed within 0.13 meV per atom in nine of ten, but about one magnetic run in fifty ended in another state."}, "notes": ["The moments are spins alone, and a site's is that within a sphere whose radius is about 0.4 of its atom's shortest bond.", "Plain r²SCAN's moments in the antiferromagnetic metals that we tested were about right where the measured ones are large, but 1 to 2 μB too high where those are about 2 μB or less. Plain r²SCAN also gives moments, small or large, to many metals that have no magnetic order."], "caution": "Some of these results are doubtful; see the notes after them.", "values": {"magnetic_order": "antiferromagnetic", "kind_of_order_is_decided_in_this_method": true, "net_moment_μB_per_formula_unit": 0.0, "site_moments_μB": {"Mn": [3.71, -3.71]}, "list_of_orders": [{"order": "the ground state's order (spins opposed in all of the Mn–Mn pairs at 4.27 Å and all at 9.71 Å)", "energy_meV_per_magnetic_atom": -17.2}, {"order": "spins opposed in all of the Mn–Mn pairs at 4.27 Å and none at 9.71 Å", "energy_meV_per_magnetic_atom": -13.7}, {"order": "spins opposed in all of the Mn–Mn pairs at 4.27 Å and half at 9.71 Å", "energy_meV_per_magnetic_atom": -9.3}, {"order": "parallel spins", "energy_meV_per_magnetic_atom": 0}]}, "structure": {"cell": {"a": 4.267, "c": 9.719}, "sites": [["La", "2g", 0, 0.5, 0.259], ["Mn", "1a", 0, 0, 0], ["Ni", "1b", 0.5, 0.5, 0], ["Ni", "2g", 0, 0.5, 0.6094], ["As", "1c", 0.5, 0.5, 0.5], ["As", "1d", 0, 0, 0.5], ["As", "2g", 0, 0.5, 0.8614]], "relaxed_in": "r²SCAN", "starting_structure": "a calculated one from the Alexandria database"}, "ground_state": {"method": "r²SCAN", "program": "dft", "energy_above_hull_meV_per_atom": 36}, "notes_on_the_results": {"notes": ["By their coarse meshes of k-points, the list's energies can be several meV off.", "Spins are opposed in all of the Mn–Mn pairs at 4.27 Å and in none at 6.03 Å. The spins form alternating (111) layers, 2.9 Å apart.", "This is the lowest state found from seven collinear starts. The list's distances and energies, per Mn, are from rougher runs with fewer k-points, on the structure relaxed from parallel spins. With the two compared states relaxed and with the full k-points, this state lies 21 meV per Mn below parallel spins. The list leaves out further states, from +6.4 up."]}}